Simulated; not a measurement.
{"formula": "RuP4", "space_group": "P-1", "property": "relaxed structure and ground state", "method": {"name": "PBE", "program": "VASP 6.6.1", "in_general": "The crystal is relaxed with density functional theory in VASP, a plane-wave PAW code, using PBE, a GGA functional, with spin. DFT starts from a learned potential's guess (PET-MAD or PET-OMat) where that lies near the starting structure, and from the starting structure too where the guess goes far. A few collinear magnetic orders are tried wherever a moment survives, and the relaxation keeps the starting symmetry unless such an order lowers it. All this is at 0 K, for perfectly ordered crystals, without zero-point energy, spin–orbit coupling, a Hubbard U or long-range dispersion forces. VASP gives the energies, forces and stresses, and our own optimiser moves the atoms and the cell, with the stress corrected for the finite cutoff."}, "structure": {"cell": {"a": 4.744, "b": 7.201, "c": 7.579, "alpha": 111.19, "beta": 90.37, "gamma": 100.43}, "sites": [["Ru", "1a", 0, 0, 0], ["Ru", "2i", 0.0587, 0.6267, 0.3286], ["P", "2i", 0.1771, 0.1619, 0.7855], ["P", "2i", 0.2046, 0.7038, 0.8754], ["P", "2i", 0.272, 0.4277, 0.4515], ["P", "2i", 0.3406, 0.9136, 0.5624], ["P", "2i", 0.3911, 0.1689, 0.2312], ["P", "2i", 0.4011, 0.632, 0.0996]], "relaxed_in": "PBE", "starting_structure": "a measured one from the Crystallography Open Database", "before_relaxation": {"space_group": "P-1", "cell": {"a": 4.713, "b": 7.145, "c": 7.519, "alpha": 111.08, "beta": 90.35, "gamma": 100.48}, "sites": [["Ru", "1a", 0, 0, 0], ["Ru", "2i", 0.0583, 0.6206, 0.3286], ["P", "2i", 0.178, 0.1622, 0.7852], ["P", "2i", 0.2048, 0.7039, 0.8751], ["P", "2i", 0.2729, 0.4271, 0.4511], ["P", "2i", 0.3405, 0.9144, 0.563], ["P", "2i", 0.3914, 0.1679, 0.2315], ["P", "2i", 0.4021, 0.6317, 0.099]]}}, "values": {"volume_Å3_per_atom": 15.78, "density_g_per_cm3": 4.74, "formation_energy_eV_per_atom": -0.475, "band_gap_eV": 1.06, "least_direct_gap_eV": 1.26, "magnetic_order": "none"}, "measured": ["Measured at an unlisted temperature: a = 4.713 Å, b = 7.145 Å, c = 7.519 Å, α = 111.08°, β = 90.35° and γ = 100.48° (Braun and Jeitschko, Zeitschrift für anorganische und allgemeine Chemie 445, 157, 1978; COD 1534314). The relaxed volume is 2.2% larger. In the measured cell, the relaxed fractional coordinates put every atom within 0.05 Å of its measured place."], "notes_on_the_results": {"notes": ["Relaxed RuP₄: space group P-1, 15 atoms in the primitive cell, 15.78 Å³ per atom, 4.74 g/cm³", "Neighbours: Ru1 and Ru2 have 6 P at 2.33 to 2.42 Å [RuP₆ octahedron, angles 78 to 100°]. P1, P2 and P3 have 2 P at 2.17 to 2.26 Å and 2 Ru at 2.33 to 2.42 Å. P4, P5 and P6 have 3 P at 2.17 to 2.32 Å and 1 Ru at 2.35 to 2.39 Å. The shortest Ru–Ru distance is 3.67 Å.", "Formation energy: −0.475 eV per atom, from hcp Ru (space group P6_3/mmc) and black P (space group Cmce; measured enthalpies usually start from red P or else from white P, which lies higher).", "Magnetism: no moments survive from a start with parallel spins.", "Band gap (PBE): 1.06 eV, indirect, from a point near k = (−0.25, 0.35, 0.24) to a point near k = (−0.18, 0.06, 0.38). At their nearest, the two edges' k-points lie 0.27 Å⁻¹ apart. The least direct gap is 1.26 eV, at a point near k = (−0.23, 0.3, 0.23). Here k is in the reciprocal axes of the conventional cell."]}, "run_times": {"this_calculation": ["VASP, PBE single point, 2 runs (15 atoms): 27 s (24 k-points, spin-polarised, light settings) and 76 s (96 k-points) on 32 vCPUs.", "The learned potential PET-OMat, finite-difference Hessian to precondition DFT's relaxation, 2 runs (15 atoms): 12 to 17 s each on 4 vCPUs (AMD EPYC).", "VASP, PBE relaxation, 2 runs (15 atoms): 54 s (24 k-points, 3 steps) and 94 s (96 k-points, 2 steps) on 32 vCPUs (AMD EPYC).", "VASP, PBE single point with band energies (15 atoms, 45 k-points, bands at 285 k-points): 2.5 min on 32 vCPUs (AMD EPYC).", "Together these used 3.6 vCPU-hours."]}}